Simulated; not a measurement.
{"formula": "NiIn2SnO6", "space_group": "R3", "property": "refractive index and optical absorption", "method": {"name": "r²SCAN+U by independent particles, moved to HSE06's gap, without excitons, local fields, phonons or spin–orbit coupling", "program": "dft", "known_error": "We have no test on magnets, and in our tests on 54 other crystals with direct gaps over 1.2 eV, it missed the refractive index measured below the gap by 3% on average."}, "notes": ["In a magnet one shift for all transitions is crude, and those within an ion's own shell, which colour many such crystals, are missing.", "The onsets share the error of HSE06's gap. In our tests on 44 magnetic insulators of 3d metals, HSE06 missed the measured gap, mostly an edge of absorption, by 0.7 eV on average, and was usually too wide.", "The remaining notes are on the crystal's structure and ground state.", "In our tests on oxides of divalent Mn or Ni, the gap in r²SCAN with a U was mostly too narrow, by up to 1.8 eV.", "r²SCAN+U can choose the wrong magnetic order, or give one to a crystal that really has none."], "structure": {"cell": {"a": 5.378, "c": 14.243}, "sites": [["Ni", "3a", 0, 0, 0], ["In", "3a", 0, 0, 0.2129], ["In", "3a", 0, 0, 0.7122], ["Sn", "3a", 0, 0, 0.5009], ["O", "9b", 0.0183, 0.7137, 0.5996], ["O", "9b", 0.0218, 0.3111, 0.1007]], "relaxed_in": "r²SCAN+U (U = 2.4 eV on Ni)", "starting_structure": "a calculated one from the Alexandria database"}, "values": {"refractive_index_at_long_wavelengths": 2.02, "electronic_permittivity": 4.06, "refractive_index_at_589_nm": 2.07, "refractive_index_at_589_nm_by_polarisation": {"across c": 2.08, "along c": 2.04}, "birefringence_at_long_wavelengths": 0.039, "birefringence_at_589_nm": 0.04, "abbe_number": 25, "onset_of_direct_absorption_at_1_per_μm_eV": 3.53, "onset_above_band_gap_eV": 0.69, "onset_of_direct_absorption_at_10_per_μm_eV": 4.32, "direct_absorption_at_589_nm_per_μm": 0, "efficiency_of_an_ideal_solar_cell_0.5_μm_thick_by_direct_absorption_percent": 1.7}, "ground_state": {"method": "r²SCAN+U", "program": "dft", "energy_above_hull_meV_per_atom": 39, "magnetic_order": "antiferromagnetic"}, "notes_on_the_results": {"notes": ["Every transition is moved up by 0.92 eV, which makes the least direct gap 2.83 eV, as in HSE06. That is also its band gap.", "The transition across r²SCAN+U's least direct gap is weak: its Kane energy 2|p|²/m is 0.04 eV, as a mean over polarisations (0.06 across c and 0.00 along c). That is summed over the 2 transitions within about 0.03 eV of the lowest. The first transition at that point whose mean Kane energy is 1 eV or more lies 0.76 eV higher.", "Direct absorption that is under 1 per μm, but can still matter in a thick piece, begins at the least direct gap of 2.83 eV.", "Some polarisation reaches 1 per μm at 3.48 eV, and at 3.57 eV all of them do, a spread of 0.09 eV. By axis, it is first reached at 3.48 eV across c and 3.57 eV along c.", "Up to 10 eV, the mean ε₂, smoothed, has a peak of 3.4 at 7.5 eV.", "Sunlight (AM1.5G) offers 2.9 mA/cm² above the band gap of 2.83 eV, of which a film 500 nm thick on a mirror, with no reflection at its front, absorbs 0.7. With only the radiative loss of a perfect absorber with that gap, a film's efficiency would be 1.7%."]}, "run_times": {"this_property": ["HSE06 single point with band energies (20 atoms, 32 k-points, bands at 1 k-point, spin-polarised): 72 s on 16 vCPUs (AMD EPYC).", "r²SCAN+U single point with independent-particle optics, 2 runs (20 atoms, 196 k-points, spin-polarised): 53 s (1 k-point for the optics, 38 empty bands) and 16 min (65 empty bands) on 16 vCPUs (AMD EPYC).", "Together these used 4.9 vCPU-hours."]}}